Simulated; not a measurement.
{"pair": "Mn–Re", "atomic_numbers": [25, 75], "series": ["Short-range repulsion between Mn and another atom", "Short-range repulsion between Re and another atom"], "about": "The energy of two neutral atoms as they're pushed together, over that of the separate atoms in the same method. It sets how an ion scatters and slows in plasma etching, sputtering and implantation. Each value is that of the lowest electronic state found with the nuclei at rest. A real collision can be too fast to stay in that state, and can eject electrons, and in a solid the neighbours change the last few eV.", "method": "All-electron calculations in PySCF, spin-unrestricted, with scalar relativity (spin-free X2C), Gaussian nuclei, density fitting and no spin–orbit coupling. The basis is Dyall's uncontracted all-electron triple-zeta one, to which we added even-tempered diffuse functions, and d and f functions in its gaps. It has no counterpoise correction. Of the functionals, r²SCAN is the main one, and only ωB97M-V has a term for dispersion.", "search": "At each distance r²SCAN searched the spins and the numbers of filled σ, π, δ and φ orbitals, in the like double-zeta basis, with real orbitals and the symmetry C2v. It moved one electron at a time, tried the neighbouring distances' configurations and orbitals, and tried opposite spins on the two atoms. The other methods ranked up to twelve of its configurations within 2 eV of its lowest, in that basis. Its own lowest few and each of theirs were then run in the triple-zeta basis, where each method gives its lowest. They all start from r²SCAN's orbitals, so they can miss a state that it puts higher or lacks, as where Hartree–Fock would part the two spins further, or slide into another of the same symmetry. No solution's stability was tested, so one may be a saddle point, and too high. For each free atom, up to eight within 2 eV were run in every method. A d-block atom was also run from every high-spin filling of its s and d orbitals, and of their hybrids. Under about 100 eV, Hartree–Fock then made a like search of its own for the pair, and gives the lower of its two results. MP2 and CCSD(T) weren't run on that search's states.", "correlated_methods": "CCSD(T) is unrestricted MP2 in the triple-zeta basis, plus the difference between CCSD(T) and MP2 in the double-zeta one, without its highest empty orbitals. For the pair it's the lowest over the configurations that are lowest in r²SCAN, ωB97M-V or MP2. A run with an amplitude over 0.6 has broken down, and isn't counted, for the pair or for an atom. CCSD(T) also needs the same Hartree–Fock determinant in both bases. So under 100 eV it isn't given where a jump in the difference between their MP2 correlation energies suggests otherwise, as at about 0.2% of points. MP2 and CCSD(T) correlate the outer 14 of the 100 electrons, and are given only at distances where a gap still lies between those and the rest. In MP2 tests of four heavy pairs that freeze shallow shells, that raised the repulsion by up to 4% at 20 to 110 eV, and by up to 16% at a few eV.", "formulas": "ZBL, Kr–C and Molière aren't calculations of this pair. They're the general screened Coulomb formulas that simulators of sputtering and implantation use, with the last two on Firsov's screening length, as in SDTrimSP's manual (Mutzke et al., report IPP 2019-02).", "numerical_checks": "A sample of 89 pairs was searched again, about twice as widely. Atoms with open d shells are the hardest to search, and there is one such atom in 39 of those pairs, and two in 14. Of the sample's 1845 distances, the second search was over 0.05 eV lower at 5 (at worst by 0.08 eV, for Mg–La at 2.2 Å, or 4% of its energy of 2.11 eV), and the first at 4 (at worst by 0.12 eV, for Br–Zr at 2 Å, or 7.1% of its energy of -1.67 eV). At 24 test geometries of 12 pairs, a much finer grid, exact integrals on the same density, and dropping fewer nearly dependent functions each moved r²SCAN's repulsion by at most 0.004 eV, and at most 0.7%.", "lab_check": "This sort of pair hasn't been checked against measurements, which we have only for pairs of noble gases. Pairs of noble gases missed our check against 26 curves of 14 pairs, which were fitted to the scattering of fast beams between 1954 and 1974, and mostly come from one review (Leonas, Sov. Phys. Usp. 15, 266 (1973)). At the middles of those curves, from 0.4 to 78 eV, r²SCAN's closest approach is off by a mean 5.4% (the mark was 5%, the signed mean is +3.7% and the worst 13%), CCSD(T)'s by 5.4% and the ZBL formula's by 9.7%. In its changes between pairs, of a mean 0.61 Å, r²SCAN is off by 21% (the mark was a third), with the right sign in 219 of the 222 over 0.1 Å.", "doubts": ["All the methods lack spin–orbit coupling, which is strong in Re. In rough tests of six pairs with W, Pt, Pb or Bi (smeared r²SCAN without spin, in the double-zeta basis), it raised the repulsion by 8 to 48% at 2 to 5 eV, and moved it by up to 5% near 35 eV, and by at most 0.6% over 200 eV. So the last few eV are probably too low, and the free atom's spin needn't be the real one's.", "Some of these results are doubtful; see the notes after them."], "free_atoms_in_r²SCAN": {"Mn": {"spin": 5, "highest_filled_level_eV": -4.55}, "Re": {"spin": 5, "highest_filled_level_eV": -4.91}}, "energies_eV": [{"distance_Å": 0.3, "r²SCAN": 10309.0, "LDA": 10288.5, "PBE0": 10304.2, "ωB97M-V": 10308.9, "Hartree–Fock": 10314.8, "MP2": 10310.7, "CCSD(T)": 10311.2, "ZBL": 11223.7, "Kr–C": 10389.3, "Molière": 11122.0}, {"distance_Å": 0.35, "r²SCAN": 6846.0, "LDA": 6828.7, "PBE0": 6842.5, "ωB97M-V": 6846.8, "Hartree–Fock": 6853.3, "MP2": 6849.1, "CCSD(T)": 6849.7, "ZBL": 7503.0, "Kr–C": 6914.2, "Molière": 7754.3}, {"distance_Å": 0.4, "r²SCAN": 4638.6, "LDA": 4624.0, "PBE0": 4636.1, "ωB97M-V": 4638.9, "Hartree–Fock": 4645.6, "ZBL": 5192.3, "Kr–C": 4753.1, "Molière": 5572.8}, {"distance_Å": 0.45, "r²SCAN": 3230.0, "LDA": 3218.4, "PBE0": 3228.4, "ωB97M-V": 3231.0, "Hartree–Fock": 3236.1, "ZBL": 3693.9, "Kr–C": 3354.2, "Molière": 4092.1}, {"distance_Å": 0.5, "r²SCAN": 2312.7, "LDA": 2302.9, "PBE0": 2311.6, "ωB97M-V": 2314.0, "Hartree–Fock": 2319.1, "ZBL": 2687.7, "Kr–C": 2419.0, "Molière": 3052.7}, {"distance_Å": 0.6, "r²SCAN": 1250.4, "LDA": 1242.8, "PBE0": 1250.2, "ωB97M-V": 1252.4, "Hartree–Fock": 1258.7, "ZBL": 1499.3, "Kr–C": 1325.3, "Molière": 1756.8}, {"distance_Å": 0.7, "r²SCAN": 686.0, "LDA": 679.9, "PBE0": 686.1, "ωB97M-V": 687.7, "Hartree–Fock": 694.0, "ZBL": 881.6, "Kr–C": 765.6, "Molière": 1042.9}, {"distance_Å": 0.8, "r²SCAN": 380.9, "LDA": 376.2, "PBE0": 381.4, "ωB97M-V": 382.6, "Hartree–Fock": 388.8, "ZBL": 539.0, "Kr–C": 459.7, "Molière": 632.6}, {"distance_Å": 0.9, "r²SCAN": 217.3, "LDA": 213.3, "PBE0": 218.0, "ωB97M-V": 219.0, "Hartree–Fock": 225.9, "ZBL": 339.8, "Kr–C": 283.9, "Molière": 389.9}, {"distance_Å": 1.0, "r²SCAN": 126.4, "LDA": 122.6, "PBE0": 127.2, "ωB97M-V": 128.1, "Hartree–Fock": 135.9, "ZBL": 219.8, "Kr–C": 179.1, "Molière": 243.4}, {"distance_Å": 1.1, "r²SCAN": 73.59, "LDA": 69.81, "PBE0": 74.5, "ωB97M-V": 75.34, "Hartree–Fock": 84.03, "MP2": 73.15, "CCSD(T)": 76.84, "ZBL": 145.4, "Kr–C": 114.7, "Molière": 153.4}, {"distance_Å": 1.2, "r²SCAN": 41.96, "LDA": 38.26, "PBE0": 43.05, "ωB97M-V": 43.84, "Hartree–Fock": 53.54, "MP2": 39.99, "CCSD(T)": 44.8, "ZBL": 98.05, "Kr–C": 74.41, "Molière": 97.56}, {"distance_Å": 1.3, "r²SCAN": 23.11, "LDA": 19.4, "PBE0": 24.41, "ωB97M-V": 25.23, "Hartree–Fock": 35.18, "MP2": 20.81, "CCSD(T)": 25.74, "ZBL": 67.33, "Kr–C": 48.71, "Molière": 62.46}, {"distance_Å": 1.4, "r²SCAN": 12.13, "LDA": 8.44, "PBE0": 13.56, "ωB97M-V": 14.5, "Hartree–Fock": 24.56, "MP2": 7.569, "CCSD(T)": 14.49, "ZBL": 47.01, "Kr–C": 32.13, "Molière": 40.22}, {"distance_Å": 1.5, "r²SCAN": 5.936, "LDA": 2.278, "PBE0": 7.408, "ωB97M-V": 8.392, "Hartree–Fock": 17.9, "MP2": 0.474, "CCSD(T)": 8.242, "ZBL": 33.31, "Kr–C": 21.32, "Molière": 26.04}, {"distance_Å": 1.6, "r²SCAN": 2.619, "LDA": -0.999, "PBE0": 4.166, "ωB97M-V": 5.195, "Hartree–Fock": 13.36, "MP2": 6.379, "CCSD(T)": 4.99, "ZBL": 23.93, "Kr–C": 14.23, "Molière": 16.93}, {"distance_Å": 1.8, "r²SCAN": 0.061, "LDA": -2.955, "PBE0": 1.652, "ωB97M-V": 2.674, "Hartree–Fock": 7.366, "MP2": 4.334, "CCSD(T)": 2.123, "ZBL": 12.8, "Kr–C": 6.409, "Molière": 7.239}, {"distance_Å": 2.0, "r²SCAN": -0.608, "LDA": -2.804, "PBE0": 0.432, "ωB97M-V": 1.341, "Hartree–Fock": 4.318, "MP2": 2.44, "CCSD(T)": 1.399, "ZBL": 7.118, "Kr–C": 2.926, "Molière": 3.134}, {"distance_Å": 2.2, "r²SCAN": -1.038, "LDA": -2.354, "PBE0": -0.196, "ωB97M-V": 0.591, "Hartree–Fock": 2.586, "MP2": 1.324, "CCSD(T)": 0.777, "ZBL": 4.081, "Kr–C": 1.35, "Molière": 1.37}], "closest_approach": {"about": "The turning point of a head-on collision with that energy in the centre-of-mass frame, by interpolating each method's energies.", "values": [{"energy_eV": 1, "distance_Å": {"r²SCAN": 1.694, "LDA": 1.53, "PBE0": 1.891, "ωB97M-V": 2.076, "CCSD(T)": 2.121, "ZBL": 2.742, "Kr–C": 2.278, "Molière": 2.277}, "formulas'_errors_in_%_of_r²SCAN's_distance": {"ZBL": 61.9, "Kr–C": 34.5, "Molière": 34.4}, "of_the_methods_but_Hartree–Fock": {"spread_in_%_of_r²SCAN's_distance": 34.9, "against_ZBL": "all stop the atoms closer together"}}, {"energy_eV": 3, "distance_Å": {"r²SCAN": 1.584, "LDA": 1.484, "PBE0": 1.67, "ωB97M-V": 1.765, "Hartree–Fock": 2.141, "MP2": 1.932, "CCSD(T)": 1.707, "ZBL": 2.315, "Kr–C": 1.994, "Molière": 2.011}, "formulas'_errors_in_%_of_r²SCAN's_distance": {"ZBL": 46.1, "Kr–C": 25.9, "Molière": 26.9}, "of_the_methods_but_Hartree–Fock": {"spread_in_%_of_r²SCAN's_distance": 28.2, "against_ZBL": "all stop the atoms closer together"}}, {"energy_eV": 10, "distance_Å": {"r²SCAN": 1.428, "LDA": 1.382, "PBE0": 1.45, "ωB97M-V": 1.467, "Hartree–Fock": 1.696, "MP2": 1.379, "CCSD(T)": 1.465, "ZBL": 1.883, "Kr–C": 1.688, "Molière": 1.724}, "formulas'_errors_in_%_of_r²SCAN's_distance": {"ZBL": 31.8, "Kr–C": 18.2, "Molière": 20.7}, "of_the_methods_but_Hartree–Fock": {"spread_in_%_of_r²SCAN's_distance": 6.2, "against_ZBL": "all stop the atoms closer together"}}, {"energy_eV": 30, "distance_Å": {"r²SCAN": 1.257, "LDA": 1.237, "PBE0": 1.264, "ωB97M-V": 1.269, "Hartree–Fock": 1.343, "MP2": 1.247, "CCSD(T)": 1.273, "ZBL": 1.531, "Kr–C": 1.417, "Molière": 1.467}, "formulas'_errors_in_%_of_r²SCAN's_distance": {"ZBL": 21.8, "Kr–C": 12.7, "Molière": 16.7}, "of_the_methods_but_Hartree–Fock": {"spread_in_%_of_r²SCAN's_distance": 2.8, "against_ZBL": "all stop the atoms closer together"}}, {"energy_eV": 100, "distance_Å": {"r²SCAN": 1.043, "LDA": 1.037, "PBE0": 1.045, "ωB97M-V": 1.047, "Hartree–Fock": 1.063, "ZBL": 1.195, "Kr–C": 1.131, "Molière": 1.194}, "formulas'_errors_in_%_of_r²SCAN's_distance": {"ZBL": 14.5, "Kr–C": 8.4, "Molière": 14.5}, "of_the_methods_but_Hartree–Fock": {"spread_in_%_of_r²SCAN's_distance": 1.0, "against_ZBL": "all stop the atoms closer together"}}, {"energy_eV": 300, "distance_Å": {"r²SCAN": 0.842, "LDA": 0.839, "PBE0": 0.842, "ωB97M-V": 0.843, "Hartree–Fock": 0.847, "ZBL": 0.928, "Kr–C": 0.888, "Molière": 0.955}, "formulas'_errors_in_%_of_r²SCAN's_distance": {"ZBL": 10.2, "Kr–C": 5.5, "Molière": 13.5}, "of_the_methods_but_Hartree–Fock": {"spread_in_%_of_r²SCAN's_distance": 0.4, "against_ZBL": "all stop the atoms closer together"}}, {"energy_eV": 1000, "distance_Å": {"r²SCAN": 0.637, "LDA": 0.636, "PBE0": 0.637, "ωB97M-V": 0.637, "Hartree–Fock": 0.638, "ZBL": 0.676, "Kr–C": 0.65, "Molière": 0.708}, "formulas'_errors_in_%_of_r²SCAN's_distance": {"ZBL": 6.0, "Kr–C": 2.1, "Molière": 11.2}, "of_the_methods_but_Hartree–Fock": {"spread_in_%_of_r²SCAN's_distance": 0.2, "against_ZBL": "all stop the atoms closer together"}}, {"energy_eV": 3000, "distance_Å": {"r²SCAN": 0.4608, "LDA": 0.4602, "PBE0": 0.4607, "ωB97M-V": 0.4608, "Hartree–Fock": 0.4611, "ZBL": 0.4824, "Kr–C": 0.4667, "Molière": 0.503}, "formulas'_errors_in_%_of_r²SCAN's_distance": {"ZBL": 4.7, "Kr–C": 1.3, "Molière": 9.2}, "of_the_methods_but_Hartree–Fock": {"spread_in_%_of_r²SCAN's_distance": 0.1, "against_ZBL": "all stop the atoms closer together"}}]}, "momentum_transfer_cross_section": {"about": "The classical scattering integral of 1 − cos θ over the impact area, at that energy in the centre-of-mass frame, by our own quadrature. A calculated curve counts only where it's positive, so the pair's attraction is left out. The nuclear stopping is the energy that the moving atom loses to one at rest, integrated over the impact area, and so is that area times half its loss in a head-on collision. It's for the elements' mean masses, and leaves out electronic stopping.", "values": [{"energy_eV": 100, "area_Å²": {"r²SCAN": 3.86, "LDA": 3.82, "PBE0": 3.86, "ZBL": 5.2, "Kr–C": 4.61, "Molière": 5.07}, "formulas'_errors_in_%_of_r²SCAN's_area": {"ZBL": 34.7, "Kr–C": 19.5, "Molière": 31.3}, "nuclear_stopping": {"Mn on Re": {"energy_in_the_laboratory_eV": 130, "eV_Å²": {"r²SCAN": 176.0, "ZBL": 237.0}}, "Re on Mn": {"energy_in_the_laboratory_eV": 439, "eV_Å²": {"r²SCAN": 596.0, "ZBL": 803.0}}}}, {"energy_eV": 300, "area_Å²": {"r²SCAN": 2.59, "LDA": 2.58, "PBE0": 2.58, "ZBL": 3.21, "Kr–C": 2.93, "Molière": 3.34}, "formulas'_errors_in_%_of_r²SCAN's_area": {"ZBL": 23.9, "Kr–C": 13.1, "Molière": 29.0}, "nuclear_stopping": {"Mn on Re": {"energy_in_the_laboratory_eV": 389, "eV_Å²": {"r²SCAN": 354.0, "ZBL": 438.0}}, "Re on Mn": {"energy_in_the_laboratory_eV": 1317, "eV_Å²": {"r²SCAN": 1200.0, "ZBL": 1490.0}}}}, {"energy_eV": 1000, "area_Å²": {"r²SCAN": 1.53, "LDA": 1.53, "PBE0": 1.53, "ZBL": 1.76, "Kr–C": 1.63, "Molière": 1.92}, "formulas'_errors_in_%_of_r²SCAN's_area": {"ZBL": 15.0, "Kr–C": 6.4, "Molière": 25.5}, "nuclear_stopping": {"Mn on Re": {"energy_in_the_laboratory_eV": 1295, "eV_Å²": {"r²SCAN": 697.0, "ZBL": 802.0}}, "Re on Mn": {"energy_in_the_laboratory_eV": 4389, "eV_Å²": {"r²SCAN": 2360.0, "ZBL": 2720.0}}}}, {"energy_eV": 3000, "area_Å²": {"r²SCAN": 0.849, "LDA": 0.847, "PBE0": 0.848, "ZBL": 0.934, "Kr–C": 0.872, "Molière": 1.03}, "formulas'_errors_in_%_of_r²SCAN's_area": {"ZBL": 10.1, "Kr–C": 2.7, "Molière": 21.4}, "nuclear_stopping": {"Mn on Re": {"energy_in_the_laboratory_eV": 3885, "eV_Å²": {"r²SCAN": 1160.0, "ZBL": 1280.0}}, "Re on Mn": {"energy_in_the_laboratory_eV": 13168, "eV_Å²": {"r²SCAN": 3930.0, "ZBL": 4330.0}}}}]}, "electronic_states": {"about": "In r²SCAN. The screening is the energy as a share of the bare nuclei's repulsion. The spin is the excess of electrons with one spin over those with the other, or 2S. Where S² is well over S(S + 1), the determinant mixes several spin states, and its spin needn't be the true ground state's. Other methods' spins are given where their lowest configuration's differs. A dipole is positive if the second atom's end is. The next configuration's energy is over the lowest's, and is given only where one that was run lies within 1 eV. It has to differ in its numbers of σ, π, δ or φ electrons, or of doubly filled orbitals.", "values": [{"distance_Å": 0.3, "screening": 0.115, "electrons": "36 σ, 42 π, 18 δ, 4 φ", "spin": 4, "S²": 6.02, "highest_filled_level_eV": -5.53, "dipole_D": -0.13, "next_configuration_eV": 0.05, "starts_tried": 21}, {"distance_Å": 0.35, "screening": 0.0887, "electrons": "35 σ, 42 π, 19 δ, 4 φ", "spin": 4, "S²": 6.01, "highest_filled_level_eV": -6.23, "dipole_D": 0.95, "starts_tried": 19}, {"distance_Å": 0.4, "screening": 0.0687, "electrons": "36 σ, 40 π, 20 δ, 4 φ", "spin": 0, "S²": 0.0, "highest_filled_level_eV": -4.93, "dipole_D": -2.37, "spin_in_other_methods": {"Hartree–Fock": 4}, "next_configuration_eV": 0.23, "starts_tried": 23}, {"distance_Å": 0.45, "screening": 0.0538, "electrons": "37 σ, 40 π, 19 δ, 4 φ", "spin": 2, "S²": 2.01, "highest_filled_level_eV": -4.21, "dipole_D": 0.26, "spin_in_other_methods": {"LDA": 0, "PBE0": 4, "Hartree–Fock": 4}, "next_configuration_eV": 0.02, "starts_tried": 31}, {"distance_Å": 0.5, "screening": 0.0428, "electrons": "36 σ, 42 π, 18 δ, 4 φ", "spin": 4, "S²": 6.01, "highest_filled_level_eV": -3.91, "dipole_D": -1.19, "next_configuration_eV": 0.29, "starts_tried": 23}, {"distance_Å": 0.6, "screening": 0.0278, "electrons": "36 σ, 42 π, 18 δ, 4 φ", "spin": 4, "S²": 6.01, "highest_filled_level_eV": -3.01, "dipole_D": 0.05, "next_configuration_eV": 0.24, "starts_tried": 27}, {"distance_Å": 0.7, "screening": 0.0178, "electrons": "38 σ, 42 π, 16 δ, 4 φ", "spin": 2, "S²": 2.16, "highest_filled_level_eV": -4.66, "dipole_D": -0.71, "next_configuration_eV": 0.49, "starts_tried": 19}, {"distance_Å": 0.8, "screening": 0.0113, "electrons": "38 σ, 42 π, 16 δ, 4 φ", "spin": 2, "S²": 2.08, "highest_filled_level_eV": -4.33, "dipole_D": -0.62, "next_configuration_eV": 0.75, "starts_tried": 20}, {"distance_Å": 0.9, "screening": 0.00724, "electrons": "38 σ, 42 π, 16 δ, 4 φ", "spin": 2, "S²": 2.09, "highest_filled_level_eV": -4.29, "dipole_D": -0.5, "next_configuration_eV": 0.63, "starts_tried": 18}, {"distance_Å": 1.0, "screening": 0.00468, "electrons": "38 σ, 42 π, 16 δ, 4 φ", "spin": 2, "S²": 2.09, "highest_filled_level_eV": -4.27, "dipole_D": -0.44, "next_configuration_eV": 0.29, "starts_tried": 20}, {"distance_Å": 1.1, "screening": 0.003, "electrons": "38 σ, 41 π, 17 δ, 4 φ", "spin": 2, "S²": 2.05, "highest_filled_level_eV": -3.52, "dipole_D": -0.91, "spin_in_other_methods": {"Hartree–Fock": 0}, "next_configuration_eV": 0.13, "starts_tried": 23}, {"distance_Å": 1.2, "screening": 0.00187, "electrons": "39 σ, 40 π, 17 δ, 4 φ", "spin": 2, "S²": 2.01, "highest_filled_level_eV": -3.55, "dipole_D": -0.09, "next_configuration_eV": 0.14, "starts_tried": 33}, {"distance_Å": 1.3, "screening": 0.00111, "electrons": "39 σ, 40 π, 17 δ, 4 φ", "spin": 2, "S²": 2.02, "highest_filled_level_eV": -3.57, "dipole_D": -0.18, "next_configuration_eV": 0.42, "starts_tried": 35}, {"distance_Å": 1.4, "screening": 0.000629, "electrons": "39 σ, 40 π, 17 δ, 4 φ", "spin": 2, "S²": 2.03, "highest_filled_level_eV": -3.55, "dipole_D": -0.34, "next_configuration_eV": 0.29, "starts_tried": 39}, {"distance_Å": 1.5, "screening": 0.00033, "electrons": "39 σ, 40 π, 17 δ, 4 φ", "spin": 2, "S²": 2.05, "highest_filled_level_eV": -3.57, "dipole_D": -0.43, "next_configuration_eV": 0.19, "starts_tried": 37}, {"distance_Å": 1.6, "screening": 0.000155, "electrons": "39 σ, 40 π, 17 δ, 4 φ", "spin": 2, "S²": 2.13, "highest_filled_level_eV": -3.66, "dipole_D": -0.42, "next_configuration_eV": 0.1, "starts_tried": 40}, {"distance_Å": 1.8, "screening": 4.09e-06, "electrons": "39 σ, 40 π, 17 δ, 4 φ", "spin": 2, "S²": 2.99, "highest_filled_level_eV": -4.02, "dipole_D": -0.43, "next_configuration_eV": 0.38, "starts_tried": 47}, {"distance_Å": 2.0, "screening": -4.5e-05, "electrons": "39 σ, 41 π, 16 δ, 4 φ", "spin": 2, "S²": 4.65, "highest_filled_level_eV": -4.04, "dipole_D": -0.76, "next_configuration_eV": 0.03, "starts_tried": 54}, {"distance_Å": 2.2, "screening": -8.46e-05, "electrons": "39 σ, 41 π, 16 δ, 4 φ", "spin": 2, "S²": 5.28, "highest_filled_level_eV": -4.05, "dipole_D": -0.97, "spin_in_other_methods": {"ωB97M-V": 0}, "next_configuration_eV": 0.18, "starts_tried": 44}]}, "convergence_with_the_basis": [{"distance_Å": 0.45, "r²SCAN_eV": {"double_zeta": 3268.2, "triple_zeta": 3230.0, "quadruple_zeta": 3226.2}, "triple_over_quadruple_in_%": 0.1}, {"distance_Å": 0.8, "r²SCAN_eV": {"double_zeta": 389.8, "triple_zeta": 380.9, "quadruple_zeta": 379.5}, "triple_over_quadruple_in_%": 0.4}, {"distance_Å": 1.3, "r²SCAN_eV": {"double_zeta": 23.81, "triple_zeta": 23.11, "quadruple_zeta": 22.89}, "triple_over_quadruple_in_%": 1.0}, {"distance_Å": 1.6, "r²SCAN_eV": {"double_zeta": 2.857, "triple_zeta": 2.619, "quadruple_zeta": 2.545}, "triple_over_quadruple_in_%": 2.9}], "against_VASP": {"about": "How close VASP's PAW files can come. These are other runs than those above: r²SCAN without spin and with Fermi smearing of 0.3 eV, for the pair and its atoms, so that both codes treat spin and occupations alike. The values are free energies. VASP had its PBE-made files, a cubic box of 11 Å and the stated cutoff. Its error is against PySCF with all electrons, and includes those of its frozen cores, its overlapping spheres, its cutoff and its box, and that of PySCF's basis. The box's reached 3.5% in tests with Cs, at 3 eV. VASP's error is given as a percentage only where the all-electron repulsion is over 3 eV. A null is a run that didn't converge or finish, as VASP's may not where its spheres overlap far.", "values": [{"distance_Å": 1.0, "all_electrons_eV": 118.4, "VASP_eV": {"Mn and Re at 400 eV": 38.11, "Mn_pv and Re_pv at 400 eV": 164.0, "Mn_sv_GW and Re_sv_GW at 900 eV": 145.8}, "error_in_%": {"Mn and Re at 400 eV": -67.8, "Mn_pv and Re_pv at 400 eV": 38.5, "Mn_sv_GW and Re_sv_GW at 900 eV": 23.1}}, {"distance_Å": 1.1, "all_electrons_eV": 65.4, "VASP_eV": {"Mn and Re at 400 eV": 16.36, "Mn_pv and Re_pv at 400 eV": 95.58, "Mn_sv_GW and Re_sv_GW at 900 eV": 79.06}, "error_in_%": {"Mn and Re at 400 eV": -75.0, "Mn_pv and Re_pv at 400 eV": 46.2, "Mn_sv_GW and Re_sv_GW at 900 eV": 20.9}}, {"distance_Å": 1.2, "all_electrons_eV": 33.86, "VASP_eV": {"Mn and Re at 400 eV": 4.539, "Mn_pv and Re_pv at 400 eV": 52.63, "Mn_sv_GW and Re_sv_GW at 900 eV": 39.69}, "error_in_%": {"Mn and Re at 400 eV": -86.6, "Mn_pv and Re_pv at 400 eV": 55.4, "Mn_sv_GW and Re_sv_GW at 900 eV": 17.2}}, {"distance_Å": 1.3, "all_electrons_eV": 15.09, "VASP_eV": {"Mn and Re at 400 eV": -1.35, "Mn_pv and Re_pv at 400 eV": 26.12, "Mn_sv_GW and Re_sv_GW at 900 eV": 17.27}, "error_in_%": {"Mn and Re at 400 eV": -108.9, "Mn_pv and Re_pv at 400 eV": 73.1, "Mn_sv_GW and Re_sv_GW at 900 eV": 14.4}}, {"distance_Å": 1.4, "all_electrons_eV": 4.148, "VASP_eV": {"Mn and Re at 400 eV": -4.595, "Mn_pv and Re_pv at 400 eV": 10.38, "Mn_sv_GW and Re_sv_GW at 900 eV": 4.917}, "error_in_%": {"Mn and Re at 400 eV": -210.8, "Mn_pv and Re_pv at 400 eV": 150.3, "Mn_sv_GW and Re_sv_GW at 900 eV": 18.6}}, {"distance_Å": 1.5, "all_electrons_eV": -2.021, "VASP_eV": {"Mn and Re at 400 eV": -6.612, "Mn_pv and Re_pv at 400 eV": 1.433, "Mn_sv_GW and Re_sv_GW at 900 eV": -1.704}}, {"distance_Å": 1.6, "all_electrons_eV": -5.309, "VASP_eV": {"Mn and Re at 400 eV": -7.651, "Mn_pv and Re_pv at 400 eV": -3.387, "Mn_sv_GW and Re_sv_GW at 900 eV": -5.142}}, {"distance_Å": 1.8, "all_electrons_eV": null, "VASP_eV": {"Mn and Re at 400 eV": -8.023, "Mn_pv and Re_pv at 400 eV": -6.827, "Mn_sv_GW and Re_sv_GW at 900 eV": -7.377}}, {"distance_Å": 2.0, "all_electrons_eV": -7.067, "VASP_eV": {"Mn and Re at 400 eV": -7.21, "Mn_pv and Re_pv at 400 eV": -6.875, "Mn_sv_GW and Re_sv_GW at 900 eV": -7.036}}, {"distance_Å": 2.2, "all_electrons_eV": null, "VASP_eV": {"Mn and Re at 400 eV": -5.99, "Mn_pv and Re_pv at 400 eV": -5.897, "Mn_sv_GW and Re_sv_GW at 900 eV": -5.943}}]}, "notes_on_the_results": {"doubts": ["At 1.6, 2, 2.2 Å a coupled-cluster amplitude is over 0.25, so one determinant describes the pair poorly, and MP2 and CCSD(T) are less sure there.", "At 1.2, 1.3, 1.4, 1.5, 1.8 Å MP2 is over 1.5 eV and over 10% from CCSD(T), so its second order isn't enough there."]}, "run_times": ["a free atom's levels in PySCF, in r²SCAN and then Hartree–Fock, to choose its frozen core, 2 runs (1 atoms): 7 to 19 s each on 16 vCPUs (AMD EPYC).", "all-electron runs of a free atom in PySCF: a search of its configurations in r²SCAN, and then LDA, PBE0, ωB97M-V, Hartree–Fock, MP2 and CCSD(T), 2 runs (1 atoms): 27 to 161 s each on 16 vCPUs (AMD EPYC).", "all-electron runs of the pair at each distance in PySCF: a search of its configurations in r²SCAN, and then LDA, PBE0, ωB97M-V, Hartree–Fock, MP2 and CCSD(T) (2 atoms): 12,732 s on 32 vCPUs (AMD EPYC).", "a search of the pair's configurations, in all-electron Hartree–Fock in PySCF (2 atoms): 10,070 s on 16 vCPUs (AMD EPYC).", "all-electron runs of a free atom in PySCF, from each high-spin filling of its s and d orbitals: r²SCAN, LDA, PBE0, ωB97M-V, Hartree–Fock, MP2 and CCSD(T), 2 runs (1 atoms): 72 to 150 s each on 16 vCPUs (AMD EPYC).", "all-electron r²SCAN single points without spin in PySCF, of the pair and its atoms (2 atoms): 407 s on 16 vCPUs (AMD EPYC)."]}